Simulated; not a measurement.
{"formula": "Cd5TeS4", "space_group": "P3m1", "property": "relaxed structure and formation energy", "method": {"name": "r²SCAN+rVV10", "program": "dft", "known_error": "On compounds with a large volume per atom in our tests, it missed measured formation enthalpies by 0.06 eV per atom and volumes by 1.7% on average. Its competing phases and elements may have used one too. Put on one zero, their energies agreed within 0.13 meV per atom in nine of ten, but about one magnetic run in fifty ended in another state."}, "notes": ["A learned potential took the relaxation's first steps, and DFT finished it. No distortion of lower symmetry was looked for, except any that an order of spins or orbitals brings, so the crystal may be unstable against one.", "The hull is built from a list of measured and predicted phases of these elements, in the same method. Most of those were relaxed by a learned potential and then loosely by DFT, which in a few left the potential's cell as it was.", "A label such as Cd1 counts that element's sites, in the structure's order.", "The formation energy is relative to hcp Cd, trigonal Te and orthorhombic S₈.", "The relaxed crystal is itself among the listed phases, one from the Materials Project.", "With spin–orbit coupling a gap in r²SCAN+rVV10 is usually too narrow, so it needn't be nearer the real one than the gap without."], "caution": "Some of these results are doubtful; see the notes after them.", "values": {"formation_energy_eV_per_atom": -0.701, "energy_above_hull_meV_per_atom": 31, "cohesive_energy_eV_per_atom": 2.85, "band_gap_eV": 0.12, "gap_is_direct": true, "least_direct_gap_eV": 0.12, "density_g_per_cm3": 5.07, "volume_Å3_per_atom": 26.77, "magnetic_order": "none", "formation_energy_with_spin_orbit_eV_per_atom": -0.698, "band_gap_with_spin_orbit_eV": 0.0, "states_at_fermi_level_with_spin_orbit_per_eV_per_atom": 0.003, "dimensions_of_bonding": 3, "is_polar": true, "nearest_neighbours_Å": {"Cd–S": 2.52, "Cd–Te": 2.74}, "neighbours": {"Cd1 and Cd5": "3 S at 2.56 Å and 1 Te at 2.82 Å [CdS₃Te tetrahedron]", "Cd2, Cd3, Cd4, Cd6, Cd7 and Cd8": "4 S at 2.54 to 2.56 Å [CdS₄ tetrahedron]", "Cd9 and Cd10": "1 S at 2.52 Å and 3 Te at 2.74 Å [CdSTe₃ tetrahedron, angles 101 to 117°]", "Te1 and Te2": "4 Cd at 2.74 to 2.82 Å", "S1, S2, S3, S4, S5, S6, S7 and S8": "4 Cd at 2.52 to 2.56 Å"}, "lowest_mixture_of_other_formulas": [{"formula": "CdS", "space_group": "P6_3mc", "share_of_atoms": 0.8, "formation_energy_eV_per_atom": -0.786, "structure_is_from": "the Materials Project"}, {"formula": "CdTe", "space_group": "F-43m", "share_of_atoms": 0.2, "formation_energy_eV_per_atom": -0.517, "structure_is_from": "the Materials Project"}], "energy_above_that_mixture_meV_per_atom": 31}, "measured": ["Measured on CdS0.8Te0.2 (alloy): optical gap 2.0 eV (film, direct allowed transition, Tauc plot).", "Measured on CdS0.8Te0.2 (alloy, wurtzite, P63mc): optical gap 2.0 eV (film, direct allowed transition, optical transmission)."], "structure": {"cell": {"a": 4.233, "c": 34.508}, "sites": [["Cd", "1a", 0, 0, 0], ["Cd", "1a", 0, 0, 0.1915], ["Cd", "1a", 0, 0, 0.3827], ["Cd", "1a", 0, 0, 0.5739], ["Cd", "1a", 0, 0, 0.7868], ["Cd", "1b", "1/3", "2/3", 0.0959], ["Cd", "1b", "1/3", "2/3", 0.2871], ["Cd", "1b", "1/3", "2/3", 0.4783], ["Cd", "1b", "1/3", "2/3", 0.6689], ["Cd", "1b", "1/3", "2/3", 0.8821], ["Te", "1a", 0, 0, 0.7051], ["Te", "1a", 0, 0, 0.9183], ["S", "1a", 0, 0, 0.1178], ["S", "1a", 0, 0, 0.309], ["S", "1a", 0, 0, 0.5002], ["S", "1b", "1/3", "2/3", 0.0222], ["S", "1b", "1/3", "2/3", 0.2134], ["S", "1b", "1/3", "2/3", 0.4046], ["S", "1b", "1/3", "2/3", 0.5959], ["S", "1b", "1/3", "2/3", 0.809]], "relaxed_in": "r²SCAN+rVV10", "before_relaxation": {"source": "a calculated one from the Materials Project", "space_group": "P3m1", "cell": {"a": 4.296, "c": 35.083}, "sites": [["Cd", "1a", 0, 0, 0], ["Cd", "1a", 0, 0, 0.1898], ["Cd", "1a", 0, 0, 0.384], ["Cd", "1a", 0, 0, 0.5761], ["Cd", "1a", 0, 0, 0.7873], ["Cd", "1b", "1/3", "2/3", 0.0946], ["Cd", "1b", "1/3", "2/3", 0.2863], ["Cd", "1b", "1/3", "2/3", 0.4806], ["Cd", "1b", "1/3", "2/3", 0.6703], ["Cd", "1b", "1/3", "2/3", 0.8822], ["Te", "1a", 0, 0, 0.706], ["Te", "1a", 0, 0, 0.9181], ["S", "1a", 0, 0, 0.1161], ["S", "1a", 0, 0, 0.3097], ["S", "1a", 0, 0, 0.503], ["S", "1b", "1/3", "2/3", 0.0211], ["S", "1b", "1/3", "2/3", 0.2122], ["S", "1b", "1/3", "2/3", 0.407], ["S", "1b", "1/3", "2/3", 0.5979], ["S", "1b", "1/3", "2/3", 0.8096]]}}, "notes_on_the_results": {"notes": ["The values with spin–orbit coupling rest on a further run, with no atom moved. All the others leave it out. The states at the Fermi level that it has with the coupling are averaged over about 0.1 eV, and the mesh of k-points doesn't resolve so few.", "With a gap as narrow as this crystal's, r²SCAN+rVV10 can put the wrong valley lowest, as it does in Ge.", "Through its 0 to 3 Te and 1 to 4 S, each Cd shares corners with 12 Cd (Cd–S/Te–Cd 101 to 117°).", "Another structure of this formula, one from the Materials Project in space group I-4m2, lies 8 meV per atom below the crystal. That structure has a formation energy of −0.709 eV per atom and 26.7 Å³ per atom, and is listed with 10 atoms in its primitive cell. On its own mesh of k-points, that structure's gap is 0.9 eV in r²SCAN+rVV10 (a full calculation, which looks between those k-points, may find it up to 1 eV narrower, or closed).", "No moments survive from a start with parallel spins.", "The band gap is direct, at Γ.", "With spin–orbit coupling any gap is at most 0.01 eV.", "In r²SCAN+rVV10, a gap as narrow as this crystal's is often half the real one, or less."]}, "run_times": {"relaxation_and_ground_state": ["The learned potential PET-MAD, first guess at the structure, which DFT may not use (20 atoms): 11 s on 4 vCPUs (AMD EPYC).", "r²SCAN+rVV10 single point, 3 runs (20 atoms): from 20 s (36 k-points, light settings) to 45 s (27 k-points, spin-polarised) on 4 vCPUs (AMD EPYC), summing to 90 s.", "r²SCAN+rVV10 single point, 3 runs (20 atoms): from 14 s (36 k-points, spin-polarised, light settings) to 25 s (200 k-points) on 16 vCPUs (AMD EPYC), summing to 57 s.", "r²SCAN+rVV10 relaxation (20 atoms, 144 k-points, 5 steps): 32 s on 16 vCPUs (AMD EPYC).", "r²SCAN+rVV10 single point with band energies, 2 runs (20 atoms, 64 k-points): 17 s (bands at 8 k-points) and 27 s (bands at 52 k-points) on 16 vCPUs (AMD EPYC).", "r²SCAN+rVV10+SOC single point with band energies (20 atoms, 36 k-points, bands at 7 k-points): 34 s on 16 vCPUs (AMD EPYC).", "r²SCAN+rVV10+SOC single point with density of states (20 atoms, 49 k-points, 392-point k-mesh for the density of states): 6.3 min on 16 vCPUs (AMD EPYC).", "Together these used 2.5 vCPU-hours."]}}